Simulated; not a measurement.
{"formula": "In2Ti3S8", "space_group": "C2/m", "property": "electric field gradients and quadrupole couplings", "method": {"name": "r²SCAN", "program": "dft", "known_error": "In our tests on 74 crystals, none a known magnet or with a U, 83 quadrupole couplings lay typically 10% from the measured ones, but small ones can be far off, and in four salts with nearly degenerate d orbitals Fe's Mössbauer splittings were mostly 1.6 to 3 times too large."}, "notes": ["The gradients are for atoms at rest. Vzz is the tensor's principal value of largest size. A coupling is the size of eQVzz/h, for the isotope's tabulated quadrupole moment Q (Stone, IAEA, INDC(NDS)-0833, 2021). A site's number counts its element's sites in the structure's order.", "Spin–orbit coupling is left out, which can move the gradients at and beside In. In our tests it moved some heavy elements' by next to nothing, and Bi's in Bi₂Se₃ by over half.", "The gradients are those of the magnetic state, whose order, uneven filling of the orbitals or slight distortion can give a site a gradient or an asymmetry that the structure's symmetry forbids. Where it makes a site's atoms differ, the largest is given. An NQR line leaves out the hyperfine field of that order, which would split it.", "The remaining notes are on the crystal's structure and ground state.", "r²SCAN can give a metal moments that are too large, or that the real one lacks, and can choose the wrong order."], "caution": "The crystal's structure or ground state is in some doubt; see the notes after the results.", "structure": {"cell": {"a": 12.808, "b": 7.315, "c": 6.305, "beta": 109.93}, "sites": [["In", "4i", 0.3161, 0, 0.8618], ["Ti", "2a", 0, 0, 0], ["Ti", "4h", 0, 0.2762, 0.5], ["S", "4i", 0.1076, 0, 0.74], ["S", "4i", 0.3739, 0, 0.2823], ["S", "8j", 0.1147, 0.2248, 0.2664]], "relaxed_in": "r²SCAN", "starting_structure": "a calculated one from the Alexandria database"}, "values": {"sites": {"In": {"Vzz_1e21_V_per_m2": 5.57, "asymmetry": 0.2, "Vzz_axis": "at 81° to its shortest bond (to S)", "isotope": "115In", "quadrupole_coupling_size_MHz": 104, "highest_NQR_line_MHz": 17.3}, "Ti1": {"Vzz_1e21_V_per_m2": -4.69, "asymmetry": 0.5, "isotope": "49Ti", "quadrupole_coupling_size_MHz": 28.0, "highest_NQR_line_MHz": 5.84}, "Ti2": {"Vzz_1e21_V_per_m2": -1.44, "asymmetry": 0.59, "isotope": "49Ti", "quadrupole_coupling_size_MHz": 8.6, "highest_NQR_line_MHz": 1.78}, "S1": {"Vzz_1e21_V_per_m2": 7.11, "asymmetry": 0.36, "isotope": "33S", "quadrupole_coupling_size_MHz": 11.9, "highest_NQR_line_MHz": 6.09}, "S2": {"Vzz_1e21_V_per_m2": 6.84, "asymmetry": 0.46, "isotope": "33S", "quadrupole_coupling_size_MHz": 11.5, "highest_NQR_line_MHz": 5.94}, "S3": {"Vzz_1e21_V_per_m2": 8.77, "asymmetry": 0.39, "isotope": "33S", "quadrupole_coupling_size_MHz": 14.7, "highest_NQR_line_MHz": 7.54}}}, "ground_state": {"method": "r²SCAN", "program": "dft", "energy_above_hull_meV_per_atom": 64, "magnetic_order": "antiferromagnetic"}, "notes_on_the_results": {"notes": ["By Löwdin's projections, In's p orbital along the axis of Vzz holds 0.47 electrons, and the two across it 0.51 each on average. These counts move charge from anions to cations, so they compare only between sites with like neighbours, and to about 0.03 electron. In our tests an imbalance of under 0.2 electron followed the gradient poorly.", "At Ti1, Ti2, S1, S2 and S3, a coarser mesh of k-points may change the gradient by up to a quarter, or by 0.04 × 10²¹ V/m² where it is small.", "The remaining notes are on the crystal's structure and ground state.", "The ground state's bands, in r²SCAN, touch or overlap only slightly, and that functional can close a real gap."]}, "run_times": {"this_property": ["r²SCAN single point with electric field gradients, 2 runs (26 atoms, spin-polarised): 48 s (108 k-points) and 96 s (192 k-points) on 16 vCPUs (Intel Xeon).", "r²SCAN single point (26 atoms, 192 k-points, spin-polarised): 2.7 min on 16 vCPUs (Intel Xeon).", "Together these used 82 vCPU-minutes."]}}